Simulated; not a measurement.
{"series": "A molecule breaks one of a surface atom's bonds (the proton's relay: H₂O; the surface: Si₀.₅Ge₀.₅(100), with OH on each dimer's Si and H on its Ge, on alternate sides of the row; the site: 2; the bond: to *Ge (a back bond); the atom's end groups: (OH); the atom's bonds to the solid: 3)", "what_changes": "the etchant", "about": "These values are gathered from the members' own records, and the series may have further members that aren't given here. A pair of members is compared in the methods that have both. The methods disagree on it if two put it in opposite orders, each by more than any stated margin, and it's otherwise too close to tell if one is within that margin. Signs are counted likewise. A percentage is null where the mean size is within the margin. Agreement between methods doesn't show that they're right.", "quantities": [{"quantity": "the barrier from the lowest earlier minimum on the surface to the saddle, in eV"}, {"quantity": "the largest rise on the whole way from the reactants to the products, any desorption included, in eV"}, {"quantity": "the saddle's energy from the gas, in eV"}, {"quantity": "the adsorption energy, in eV", "methods_and_checks": ["Plane-wave PAW DFT on slabs in VASP 6.6.1, with no zero-point terms. A learned potential proposed the structures, r²SCAN+rVV10 converged them, and any other method is a single point on those. Where 17 saddles from the same search were set against experiments, mostly for small molecules on silicon and metals, r²SCAN+rVV10's energy from the gas was off by 0.38 eV on average (70% of their mean size), and too low in 16. Against seven measured activation energies of eliminations from silanes, halodisilanes and germanes in the gas, r²SCAN+rVV10 with zero-point terms was off by 0.18 eV on average (8%), and missed our mark on the changes between like reactions (0.28 eV off, or about 100% of their mean size). On those molecules ωB97M-V (7%) and CCSD(T) (5%) met our marks. The highest step of one atom's removal didn't predict the measured activation energies of eight whole etches of Si and SiO₂, and missed our mark. Three of those, all by halogens or their atoms, had a stage for which no path to a stable product was found, and the other five were off by 0.8 eV on average (about 80%). These checks, and any counts of repeated searches, are from calculations in our DFT code, another code. The quickest 26 of 28 steps that were searched afresh in both codes had the same sort of outcome, though in one a search found only a part of the path. Their r²SCAN+rVV10 barriers and other energies differed by a mean 0.018 eV (under 2%), and by at most 0.05 eV but for two reaction energies (0.13 and 0.28 eV), whose searches probably found different products. The other 2 weren't compared. RPBE has no dispersion term, so can put a state that dispersion binds, as it does a large adsorbed molecule, far too high. The methods' agreement is therefore also counted without it. A value “on a cluster” is a hybrid's on the slab, corrected to the named method on a cluster that is cut from it, and so isn't independent of that hybrid's."], "agreement": {"margin": 0.03, "all methods but RPBE and ωB97M-V on a cluster": {"on_each_pair's_order": {"agree": 0, "disagree": 0, "too_close_to_tell": 1}}, "all methods": {"on_each_pair's_order": {"agree": 0, "disagree": 0, "too_close_to_tell": 1}}, "HSE06-D3(BJ) against r²SCAN+rVV10": {"on_each_pair's_order": {"agree": 0, "disagree": 0, "too_close_to_tell": 1}, "mean_difference": 0.115, "mean_absolute_difference_as_percent_of_the_mean_size": 8.6}, "rev-vdW-DF2 against r²SCAN+rVV10": {"on_each_pair's_order": {"agree": 0, "disagree": 0, "too_close_to_tell": 1}, "mean_difference": 0.09, "mean_absolute_difference_as_percent_of_the_mean_size": 6.7}, "RPBE against r²SCAN+rVV10": {"on_each_pair's_order": {"agree": 0, "disagree": 0, "too_close_to_tell": 1}, "mean_difference": 0.755, "mean_absolute_difference_as_percent_of_the_mean_size": 56.1}, "ωB97M-V on a cluster against r²SCAN+rVV10": {"on_each_pair's_order": {"agree": 0, "disagree": 0, "too_close_to_tell": 1}, "mean_difference": 0.15, "mean_absolute_difference_as_percent_of_the_mean_size": 11.2}}}, {"quantity": "the reaction energy, in eV", "methods_and_checks": ["Plane-wave PAW DFT on slabs in VASP 6.6.1, with no zero-point terms. A learned potential proposed the structures, r²SCAN+rVV10 converged them, and any other method is a single point on those. Where 17 saddles from the same search were set against experiments, mostly for small molecules on silicon and metals, r²SCAN+rVV10's energy from the gas was off by 0.38 eV on average (70% of their mean size), and too low in 16. Against seven measured activation energies of eliminations from silanes, halodisilanes and germanes in the gas, r²SCAN+rVV10 with zero-point terms was off by 0.18 eV on average (8%), and missed our mark on the changes between like reactions (0.28 eV off, or about 100% of their mean size). On those molecules ωB97M-V (7%) and CCSD(T) (5%) met our marks. The highest step of one atom's removal didn't predict the measured activation energies of eight whole etches of Si and SiO₂, and missed our mark. Three of those, all by halogens or their atoms, had a stage for which no path to a stable product was found, and the other five were off by 0.8 eV on average (about 80%). These checks, and any counts of repeated searches, are from calculations in our DFT code, another code. The quickest 26 of 28 steps that were searched afresh in both codes had the same sort of outcome, though in one a search found only a part of the path. Their r²SCAN+rVV10 barriers and other energies differed by a mean 0.018 eV (under 2%), and by at most 0.05 eV but for two reaction energies (0.13 and 0.28 eV), whose searches probably found different products. The other 2 weren't compared. RPBE has no dispersion term, so can put a state that dispersion binds, as it does a large adsorbed molecule, far too high. The methods' agreement is therefore also counted without it. A value “on a cluster” is a hybrid's on the slab, corrected to the named method on a cluster that is cut from it, and so isn't independent of that hybrid's."], "agreement": {"margin": 0.03, "all methods but RPBE and ωB97M-V on a cluster": {"on_each_pair's_order": {"agree": 1, "disagree": 0}}, "all methods": {"on_each_pair's_order": {"agree": 1, "disagree": 0}}, "HSE06-D3(BJ) against r²SCAN+rVV10": {"on_each_pair's_order": {"agree": 1, "disagree": 0}, "mean_difference": 0.205, "mean_absolute_difference_as_percent_of_the_mean_size": 34.5}, "rev-vdW-DF2 against r²SCAN+rVV10": {"on_each_pair's_order": {"agree": 1, "disagree": 0}, "mean_difference": 0.155, "mean_absolute_difference_as_percent_of_the_mean_size": 26.1}, "RPBE against r²SCAN+rVV10": {"on_each_pair's_order": {"agree": 1, "disagree": 0}, "mean_difference": 0.625, "mean_absolute_difference_as_percent_of_the_mean_size": 105.0}}}]}